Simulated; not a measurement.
{"formula": "Ca2Mg2Zn", "space_group": "R-3m", "property": "relaxed structure and formation energy", "method": {"name": "r²SCAN", "program": "dft", "known_error": "On alloys and other crystals with few anions or none in our tests, it missed measured formation enthalpies by 0.05 eV per atom and volumes by 1.5% on average. Its competing phases and elements may have used any of our builds. Put on one zero, their energies agreed within 0.13 meV per atom in nine of ten, but about one magnetic run in fifty ended in another state."}, "notes": ["A learned potential took the relaxation's first steps, and DFT finished it. No distortion of lower symmetry was looked for, except any that an order of spins or orbitals brings, so the crystal may be unstable against one.", "The hull is built from a list of measured and predicted phases of these elements, in the same method. Most of those were relaxed by a learned potential and then loosely by DFT, which in a few left the potential's cell as it was.", "The states at the Fermi level are averaged over about 0.1 eV.", "The formation energy is relative to fcc Ca, hcp Mg and hcp Zn.", "Our list of phases has no other structure of this formula, so none was compared."], "structure": {"cell": {"a": 5.322, "c": 16.459}, "sites": [["Ca", "6c", 0, 0, 0.3895], ["Mg", "6c", 0, 0, 0.1684], ["Zn", "3a", 0, 0, 0]], "relaxed_in": "r²SCAN", "before_relaxation": {"source": "a calculated one from the Alexandria database", "space_group": "R-3m", "cell": {"a": 5.336, "c": 16.521}, "sites": [["Ca", "6c", 0, 0, 0.3906], ["Mg", "6c", 0, 0, 0.171], ["Zn", "3a", 0, 0, 0]]}}, "values": {"formation_energy_eV_per_atom": -0.113, "energy_above_hull_meV_per_atom": 67, "cohesive_energy_eV_per_atom": 1.92, "band_gap_eV": 0.0, "states_at_fermi_level_per_eV_per_atom": 0.64, "unenhanced_sommerfeld_coefficient_mJ_per_K2_per_mol_of_atoms": 1.51, "density_g_per_cm3": 2.4, "volume_Å3_per_atom": 26.92, "magnetic_order": "none", "dimensions_of_bonding": 3, "is_polar": false, "nearest_neighbours_Å": {"Mg–Zn": 2.77, "Ca–Zn": 3.21}, "neighbours": {"Ca": "3 Zn at 3.21 Å, 7 Mg (3 at 3.56, 3 at 3.59 and 1 at 3.64 Å) and 4 Ca (3 at 3.59 and 1 at 3.64 Å)", "Mg": "1 Zn at 2.77 Å, 3 Mg at 3.07 Å and 7 Ca (3 at 3.56, 3 at 3.59 and 1 at 3.64 Å)", "Zn": "2 Mg at 2.77 Å (180° apart) and 6 Ca at 3.21 Å"}, "lowest_mixture_of_other_formulas": [{"formula": "CaMg2", "space_group": "P6_3/mmc", "share_of_atoms": 0.6, "formation_energy_eV_per_atom": -0.131, "structure_is_from": "the Materials Project"}, {"formula": "CaZn", "space_group": "Pnma", "share_of_atoms": 0.4, "formation_energy_eV_per_atom": -0.252, "structure_is_by_analogy": true}], "energy_above_that_mixture_meV_per_atom": 67}, "notes_on_the_results": {"notes": ["No lower state came from starting with parallel or opposed spins."]}, "run_times": {"relaxation_and_ground_state": ["The learned potential PET-MAD, first guess at the structure, which DFT may not use (5 atoms): 14 s on 4 vCPUs (AMD EPYC).", "r²SCAN single point, 9 runs: from 6 s (5 atoms, 245 k-points, light settings) to 25 s (10 atoms, 200 k-points, spin-polarised, light settings) on 4 vCPUs (Intel Xeon), summing to 1.9 min.", "r²SCAN single point, 2 runs (10 atoms, 200 k-points, spin-polarised, light settings): 6 s each on 16 vCPUs (AMD EPYC).", "r²SCAN relaxation (5 atoms, 320 k-points, 5 steps): 14 s on 4 vCPUs (Intel Xeon).", "r²SCAN single point with band energies (5 atoms, 432 k-points, bands at 165 k-points): 12 s on 4 vCPUs (Intel Xeon).", "Together these used 13 vCPU-minutes."]}}